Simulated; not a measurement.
{"material": "amorphous Zn₀.₆Ti₀.₄O₁.₄ on Si", "family": "amorphous insulators on silicon, germanium and other cubic channels", "design": {"channel": "Si", "host": "Zn", "guest": "Ti", "share": 0.4, "nitrogen": 0}, "what": "one periodic stack of amorphous Zn₀.₆Ti₀.₄O₁.₄ and Si(001), with two interfaces", "formula": "Ti22Zn33O93Si88", "method": "A stack is periodic, with two abrupt interfaces on Si(001), and has no native oxide, interlayer, hydrogen or fixed charge. The insulator has just enough extra anions to take the electrons of the faces' cut bonds. The insulator was melted and quenched between the faces by the learned potential PET-MAD, with every mass set to 25 u, under restraints that keep the channel whole, its back bonds free of anions, the anions apart and the film unpolarised. Then r²SCAN relaxed it for up to about eight steps at one k-point, with the channel's inner planes held, and lined up the two sides by the potentials at their atoms. The insulator's edges are medians over 6 cells of the glass alone, which PET-MAD quenched and r²SCAN relaxed. They are from PBE0 with 1/ε∞ of exact exchange, in one snapshot of PET-MAD's zero-point and 300 K vibrations. The channel's edges are HSE06's at r²SCAN's lattice, with the valence edge raised as spin–orbit coupling raises r²SCAN's. The code is our DFT code, but for the channel's lattice and spin–orbit shift and the glass's ε∞, which are VASP's.", "check_against_measurements": {"summary": "This method failed its check, against internal photoemission from one group on 12 channels and photoemission from seven groups on silicon. Between channels, a change in the insulator's conduction edge over the channel's valence edge was 0.68 eV off (root mean square), where 0.5 was allowed and predicting no change gives 0.70. A change of insulator was 0.69 eV off for electrons, against 0.64, and 0.87 for holes, against 0.92. Without silica, both were about twice as far off as predicting no change. Against internal photoemission, the conduction edges of insulators other than silica lay 0.5 eV too low on silicon, on average, and 0.5 eV too high on germanium. Barriers for holes were 0.7 eV too high on average, and Al₂O₃'s and HfO₂'s on silicon 0.9 to 2.3 eV too high. Nine of the alloy channels weren't compared, SiGe among them. The channel's gap, which the barrier for electrons subtracts, is unchecked, as are the density, the permittivity and the bonds.", "properties": {}}, "caveats": ["The potential feels no long-range field, and it sets where the ions near the interface end up, and so the interface's dipole. Melting eight pairs again in r²SCAN moved their mean barriers by up to 0.7 eV, and the standard errors leave that out.", "A stack has a gap if r²SCAN gives it over 0.3 eV at its one k-point. The others are averaged in, and the mean is unsound if they are the majority.", "By our own rule, a cell is partly crystallised if its cations' strongest Bragg peak is over half a perfect crystal's. Glassy ones have 0.15 to 0.4 of it, and some lie between.", "The hybrid's gaps of these glasses can miss those of real films by about 2 eV either way. Silica's is 9.9 eV against a measured 8.9 (Afanas'ev and Stesmans, 2000)."], "this_stack": {"electron_barrier_ev": 0.304, "hole_barrier_ev": 3.381, "r2scan_gap_at_one_k_point_ev": 0.554}, "mean_of_all_stacks": {"electron_barrier_ev": 0.514, "hole_barrier_ev": 3.17, "percent_with_a_gap": 100.0}, "partly_crystallised": false, "strongest_bragg_peak_of_the_cations": 0.218, "mean_atom_of_the_channel_faces": {"bonds_to_insulator_anions": 2.0, "bonds_to_insulator_cations": 0.0, "bonds_along_the_face": 0.0, "share_with_under_four_bonds": 0.0}, "largest_force_left_ev_angstrom": 0.092, "quench_ps": 15.0, "structure_from_learned_potential": {"lattice_angstrom": [[10.88, 0.0, 0.0], [0.0, 10.88, 0.0], [0.0, 0.0, 32.361]], "sites_fractional": [["Si", 0.0153, 0.0115, 0.4195], ["Si", 0.2301, 0.2146, 0.4221], ["Si", 0.0278, 0.5195, 0.426], ["Si", 0.234, 0.7296, 0.4248], ["Si", 0.5182, 0.0252, 0.4156], ["Si", 0.7218, 0.2328, 0.4213], ["Si", 0.5178, 0.5231, 0.4184], ["Si", 0.7256, 0.7315, 0.422], ["Si", 0.1283, 0.373, 0.3828], ["Si", 0.3708, 0.1248, 0.3759], ["Si", 0.1267, 0.8694, 0.3798], ["Si", 0.3734, 0.6293, 0.3787], ["Si", 0.6219, 0.375, 0.378], ["Si", 0.871, 0.126, 0.3802], ["Si", 0.6268, 0.8753, 0.3775], ["Si", 0.8789, 0.6235, 0.3833], ["Si", 0.9993, 0.2521, 0.3384], ["Si", 0.248, 0.9945, 0.336], ["Si", 0.9981, 0.7483, 0.3378], ["Si", 0.2501, 0.4982, 0.3378], ["Si", 0.4981, 0.2518, 0.3356], ["Si", 0.7528, 0.0005, 0.3363], ["Si", 0.4979, 0.7521, 0.3361], ["Si", 0.7533, 0.5003, 0.338], ["Si", 0.125, 0.125, 0.2942], ["Si", 0.375, 0.375, 0.2942], ["Si", 0.125, 0.625, 0.2942], ["Si", 0.375, 0.875, 0.2942], ["Si", 0.625, 0.125, 0.2942], ["Si", 0.875, 0.375, 0.2942], ["Si", 0.625, 0.625, 0.2942], ["Si", 0.875, 0.875, 0.2942], ["Si", 0.0, 0.0, 0.2521], ["Si", 0.25, 0.25, 0.2521], ["Si", 0.0, 0.5, 0.2521], ["Si", 0.25, 0.75, 0.2521], ["Si", 0.5, 0.0, 0.2521], ["Si", 0.75, 0.25, 0.2521], ["Si", 0.5, 0.5, 0.2521], ["Si", 0.75, 0.75, 0.2521], ["Si", 0.125, 0.375, 0.2101], ["Si", 0.375, 0.125, 0.2101], ["Si", 0.125, 0.875, 0.2101], ["Si", 0.375, 0.625, 0.2101], ["Si", 0.625, 0.375, 0.2101], ["Si", 0.875, 0.125, 0.2101], ["Si", 0.625, 0.875, 0.2101], ["Si", 0.875, 0.625, 0.2101], ["Si", 0.0, 0.25, 0.1681], ["Si", 0.25, 0.0, 0.1681], ["Si", 0.0, 0.75, 0.1681], ["Si", 0.25, 0.5, 0.1681], ["Si", 0.5, 0.25, 0.1681], ["Si", 0.75, 0.0, 0.1681], ["Si", 0.5, 0.75, 0.1681], ["Si", 0.75, 0.5, 0.1681], ["Si", 0.125, 0.125, 0.1261], ["Si", 0.375, 0.375, 0.1261], ["Si", 0.125, 0.625, 0.1261], ["Si", 0.375, 0.875, 0.1261], ["Si", 0.625, 0.125, 0.1261], ["Si", 0.875, 0.375, 0.1261], ["Si", 0.625, 0.625, 0.1261], ["Si", 0.875, 0.875, 0.1261], ["Si", 0.9989, 0.0055, 0.085], ["Si", 0.2506, 0.249, 0.0826], ["Si", 0.0019, 0.5016, 0.0854], ["Si", 0.2451, 0.7537, 0.0837], ["Si", 0.4993, 0.0048, 0.0824], ["Si", 0.742, 0.2549, 0.0834], ["Si", 0.4989, 0.5037, 0.0823], ["Si", 0.7467, 0.7489, 0.084], ["Si", 0.1232, 0.3788, 0.0427], ["Si", 0.3807, 0.1341, 0.0375], ["Si", 0.1272, 0.8895, 0.0422], ["Si", 0.3663, 0.6273, 0.0412], ["Si", 0.6254, 0.3827, 0.0379], ["Si", 0.8688, 0.1268, 0.0443], ["Si", 0.6237, 0.8754, 0.0414], ["Si", 0.8787, 0.6253, 0.044], ["Si", 0.9743, 0.2717, 0.0047], ["Si", 0.2679, 0.9939, 0.9965], ["Si", 0.9827, 0.7762, 0.0055], ["Si", 0.2625, 0.4818, 0.9982], ["Si", 0.4817, 0.2834, 0.9926], ["Si", 0.7737, 0.9791, 0.0016], ["Si", 0.4683, 0.7769, 0.0019], ["Si", 0.777, 0.4897, 0.9984], ["O", 0.3914, 0.6862, 0.5675], ["O", 0.6593, 0.7894, 0.7994], ["O", 0.926, 0.3868, 0.5498], ["O", 0.3048, 0.7143, 0.6487], ["O", 0.4165, 0.8775, 0.8877], ["O", 0.1702, 0.9263, 0.5221], ["O", 0.9926, 0.5686, 0.637], ["Zn", 0.0045, 0.5363, 0.5284], ["O", 0.6694, 0.2442, 0.7452], ["O", 0.346, 0.9304, 0.7759], ["Zn", 0.3618, 0.5495, 0.6758], ["O", 0.7581, 0.5894, 0.8524], ["O", 0.5871, 0.4365, 0.8037], ["O", 0.4657, 0.2621, 0.8537], ["Ti", 0.7565, 0.757, 0.8407], ["Ti", 0.2403, 0.3196, 0.6414], ["Ti", 0.0869, 0.9461, 0.6196], ["O", 0.7385, 0.5635, 0.9581], ["Zn", 0.204, 0.7502, 0.5239], ["Zn", 0.4858, 0.2988, 0.5804], ["Zn", 0.8173, 0.3443, 0.7331], ["O", 0.853, 0.2485, 0.6188], ["O", 0.0409, 0.2071, 0.9658], ["O", 0.4657, 0.962, 0.4589], ["Zn", 0.481, 0.0104, 0.8481], ["Ti", 0.5724, 0.2365, 0.7906], ["O", 0.1759, 0.7714, 0.7369], ["Zn", 0.9081, 0.7015, 0.6023], ["Zn", 0.4606, 0.2465, 0.7043], ["Ti", 0.9969, 0.5068, 0.7721], ["O", 0.5396, 0.0673, 0.7934], ["O", 0.7176, 0.0617, 0.6507], ["O", 0.9702, 0.984, 0.6581], ["O", 0.4299, 0.2909, 0.7634], ["O", 0.1867, 0.6702, 0.8819], ["O", 0.3951, 0.0057, 0.548], ["O", 0.4489, 0.0667, 0.7045], ["O", 0.3526, 0.6943, 0.8044], ["Ti", 0.299, 0.6017, 0.8466], ["Zn", 0.2681, 0.0794, 0.5827], ["O", 0.5892, 0.1391, 0.5824], ["O", 0.9438, 0.6391, 0.7401], ["Zn", 0.3837, 0.3542, 0.4873], ["O", 0.5296, 0.2535, 0.9459], ["O", 0.7273, 0.039, 0.9597], ["O", 0.0767, 0.2854, 0.6406], ["O", 0.5895, 0.2823, 0.6643], ["Zn", 0.2644, 0.9608, 0.8986], ["O", 0.3064, 0.0644, 0.8477], ["O", 0.2109, 0.2102, 0.8006], ["Ti", 0.6853, 0.2092, 0.6242], ["O", 0.9368, 0.8903, 0.742], ["O", 0.8713, 0.3702, 0.9829], ["Zn", 0.9752, 0.2251, 0.5714], ["O", 0.2015, 0.5252, 0.9551], ["O", 0.9707, 0.5012, 0.911], ["Zn", 0.7749, 0.8521, 0.7602], ["O", 0.665, 0.7929, 0.8909], ["O", 0.9364, 0.2015, 0.8911], ["O", 0.6237, 0.6246, 0.4307], ["O", 0.8346, 0.9532, 0.8618], ["O", 0.8508, 0.4259, 0.7898], ["O", 0.6525, 0.3813, 0.5948], ["Zn", 0.8224, 0.6152, 0.9108], ["O", 0.1216, 0.1137, 0.4309], ["O", 0.3667, 0.5735, 0.7338], ["O", 0.3376, 0.2241, 0.6091], ["O", 0.7422, 0.7952, 0.4682], ["O", 0.9312, 0.1016, 0.7948], ["Zn", 0.318, 0.9573, 0.4917], ["O", 0.2937, 0.3081, 0.6944], ["Zn", 0.6464, 0.4611, 0.6528], ["Ti", 0.5043, 0.7444, 0.9029], ["Ti", 0.0429, 0.7637, 0.7716], ["O", 0.1946, 0.2514, 0.8907], ["O", 0.2841, 0.7796, 0.4692], ["Ti", 0.2223, 0.0201, 0.7966], ["O", 0.5206, 0.5803, 0.6447], ["O", 0.4381, 0.6106, 0.8784], ["O", 0.7658, 0.298, 0.4625], ["Ti", 0.2921, 0.2634, 0.8454], ["Zn", 0.9362, 0.4054, 0.6406], ["O", 0.4548, 0.4809, 0.4599], ["Zn", 0.9617, 0.1588, 0.6586], ["Zn", 0.7147, 0.1122, 0.7087], ["O", 0.0952, 0.6161, 0.7998], ["O", 0.9714, 0.9534, 0.4632], ["O", 0.1289, 0.6268, 0.4374], ["O", 0.803, 0.7435, 0.6493], ["Zn", 0.8825, 0.6243, 0.6843], ["O", 0.2414, 0.9794, 0.6367], ["O", 0.3685, 0.8834, 0.9891], ["O", 0.0705, 0.3947, 0.7429], ["O", 0.6201, 0.1243, 0.4329], ["Zn", 0.1545, 0.6358, 0.62], ["Zn", 0.9136, 0.3102, 0.4905], ["Ti", 0.0889, 0.6116, 0.9239], ["O", 0.3696, 0.3821, 0.9874], ["O", 0.4989, 0.8818, 0.6214], ["Zn", 0.8758, 0.3518, 0.9172], ["Ti", 0.9768, 0.0582, 0.7464], ["Ti", 0.9844, 0.8735, 0.8604], ["O", 0.9741, 0.1612, 0.5146], ["O", 0.3928, 0.3869, 0.5433], ["Ti", 0.7251, 0.4275, 0.8317], ["O", 0.5094, 0.7199, 0.9577], ["O", 0.6672, 0.9523, 0.7286], ["Ti", 0.444, 0.713, 0.6181], ["Ti", 0.3334, 0.7372, 0.7499], ["O", 0.712, 0.3716, 0.8918], ["O", 0.0679, 0.7892, 0.6047], ["O", 0.908, 0.7787, 0.8137], ["O", 0.2926, 0.2266, 0.4669], ["Zn", 0.5967, 0.8808, 0.4842], ["Zn", 0.8434, 0.1341, 0.8438], ["Zn", 0.773, 0.4657, 0.5646], ["O", 0.8766, 0.873, 0.9901], ["O", 0.6071, 0.081, 0.8846], ["O", 0.632, 0.8834, 0.5416], ["O", 0.845, 0.6279, 0.5511], ["Zn", 0.4155, 0.4632, 0.7781], ["O", 0.9061, 0.9076, 0.5469], ["O", 0.8914, 0.1773, 0.7139], ["O", 0.1535, 0.6036, 0.5503], ["O", 0.2988, 0.4379, 0.8293], ["O", 0.8031, 0.4524, 0.6839], ["O", 0.0827, 0.9886, 0.8899], ["O", 0.9868, 0.4683, 0.4713], ["O", 0.7066, 0.245, 0.8303], ["Ti", 0.5356, 0.9757, 0.5744], ["O", 0.0824, 0.0765, 0.581], ["Ti", 0.5017, 0.9678, 0.7441], ["Zn", 0.3777, 0.9266, 0.6682], ["Ti", 0.0108, 0.9966, 0.5177], ["Zn", 0.3135, 0.5261, 0.5606], ["Zn", 0.7984, 0.7855, 0.5263], ["Zn", 0.7999, 0.9098, 0.6554], ["Zn", 0.7186, 0.9612, 0.9091], ["Ti", 0.0812, 0.1494, 0.9145], ["O", 0.2253, 0.0412, 0.951], ["O", 0.0491, 0.7151, 0.9661], ["O", 0.1438, 0.0766, 0.7443], ["O", 0.1109, 0.8955, 0.8114], ["O", 0.9407, 0.7496, 0.8933], ["O", 0.2662, 0.4805, 0.6271], ["Ti", 0.5898, 0.2441, 0.8923], ["O", 0.4448, 0.8214, 0.7162], ["Zn", 0.1957, 0.2684, 0.7436]]}, "structure_after_r2scan": {"lattice_angstrom": [[10.88, 0.0, 0.0], [0.0, 10.88, 0.0], [0.0, 0.0, 32.361]], "sites_fractional": [["Si", 0.0123, 0.0093, 0.4178], ["Si", 0.2318, 0.2046, 0.4207], ["Si", 0.0297, 0.5181, 0.4251], ["Si", 0.2394, 0.7244, 0.4219], ["Si", 0.5201, 0.0249, 0.4154], ["Si", 0.7252, 0.2327, 0.4207], ["Si", 0.512, 0.518, 0.4165], ["Si", 0.7195, 0.7244, 0.4207], ["Si", 0.131, 0.3703, 0.3835], ["Si", 0.3732, 0.1207, 0.3746], ["Si", 0.1272, 0.8672, 0.3799], ["Si", 0.3733, 0.6253, 0.3761], ["Si", 0.6231, 0.3733, 0.378], ["Si", 0.8706, 0.1248, 0.3795], ["Si", 0.6259, 0.8729, 0.3776], ["Si", 0.8774, 0.6201, 0.3835], ["Si", 0.0002, 0.2508, 0.3382], ["Si", 0.2462, 0.9928, 0.3354], ["Si", 0.9972, 0.7469, 0.3378], ["Si", 0.2484, 0.4954, 0.3368], ["Si", 0.4989, 0.2518, 0.3352], ["Si", 0.7514, 0.9994, 0.336], ["Si", 0.4979, 0.7515, 0.3353], ["Si", 0.752, 0.4995, 0.3375], ["Si", 0.125, 0.125, 0.2942], ["Si", 0.375, 0.375, 0.2942], ["Si", 0.125, 0.625, 0.2942], ["Si", 0.375, 0.875, 0.2942], ["Si", 0.625, 0.125, 0.2942], ["Si", 0.875, 0.375, 0.2942], ["Si", 0.625, 0.625, 0.2942], ["Si", 0.875, 0.875, 0.2942], ["Si", 0.0, 0.0, 0.2521], ["Si", 0.25, 0.25, 0.2521], ["Si", 0.0, 0.5, 0.2521], ["Si", 0.25, 0.75, 0.2521], ["Si", 0.5, 0.0, 0.2521], ["Si", 0.75, 0.25, 0.2521], ["Si", 0.5, 0.5, 0.2521], ["Si", 0.75, 0.75, 0.2521], ["Si", 0.125, 0.375, 0.2101], ["Si", 0.375, 0.125, 0.2101], ["Si", 0.125, 0.875, 0.2101], ["Si", 0.375, 0.625, 0.2101], ["Si", 0.625, 0.375, 0.2101], ["Si", 0.875, 0.125, 0.2101], ["Si", 0.625, 0.875, 0.2101], ["Si", 0.875, 0.625, 0.2101], ["Si", 0.0, 0.25, 0.1681], ["Si", 0.25, 0.0, 0.1681], ["Si", 0.0, 0.75, 0.1681], ["Si", 0.25, 0.5, 0.1681], ["Si", 0.5, 0.25, 0.1681], ["Si", 0.75, 0.0, 0.1681], ["Si", 0.5, 0.75, 0.1681], ["Si", 0.75, 0.5, 0.1681], ["Si", 0.125, 0.125, 0.1261], ["Si", 0.375, 0.375, 0.1261], ["Si", 0.125, 0.625, 0.1261], ["Si", 0.375, 0.875, 0.1261], ["Si", 0.625, 0.125, 0.1261], ["Si", 0.875, 0.375, 0.1261], ["Si", 0.625, 0.625, 0.1261], ["Si", 0.875, 0.875, 0.1261], ["Si", 0.0015, 0.0022, 0.0848], ["Si", 0.2517, 0.2472, 0.0831], ["Si", 0.0019, 0.5013, 0.0851], ["Si", 0.2463, 0.752, 0.0837], ["Si", 0.5002, 0.0034, 0.0829], ["Si", 0.7449, 0.2526, 0.0835], ["Si", 0.5014, 0.5014, 0.0825], ["Si", 0.7484, 0.7472, 0.0837], ["Si", 0.1246, 0.3763, 0.0432], ["Si", 0.3799, 0.1301, 0.0379], ["Si", 0.1271, 0.8839, 0.041], ["Si", 0.3691, 0.6252, 0.0417], ["Si", 0.6281, 0.3797, 0.0378], ["Si", 0.8715, 0.1237, 0.0443], ["Si", 0.6255, 0.8754, 0.0418], ["Si", 0.8788, 0.6229, 0.0425], ["Si", 0.9789, 0.2668, 0.005], ["Si", 0.2699, 0.9882, 0.997], ["Si", 0.9818, 0.7727, 0.0035], ["Si", 0.2671, 0.4769, 0.0002], ["Si", 0.4825, 0.2788, 0.9951], ["Si", 0.7753, 0.9779, 0.0016], ["Si", 0.471, 0.7761, 0.0034], ["Si", 0.7795, 0.4838, 0.9974], ["O", 0.4408, 0.6769, 0.5633], ["O", 0.6625, 0.7989, 0.805], ["O", 0.947, 0.3936, 0.5524], ["O", 0.3328, 0.7291, 0.6427], ["O", 0.4326, 0.8721, 0.888], ["O", 0.1748, 0.9377, 0.5114], ["O", 0.0066, 0.5757, 0.6284], ["Zn", 0.0243, 0.5405, 0.5271], ["O", 0.6667, 0.2462, 0.7395], ["O", 0.3611, 0.9246, 0.7775], ["Zn", 0.3803, 0.5736, 0.6762], ["O", 0.7679, 0.5822, 0.8508], ["O", 0.5947, 0.4323, 0.8027], ["O", 0.4778, 0.2582, 0.8544], ["Ti", 0.768, 0.7514, 0.8422], ["Ti", 0.253, 0.3303, 0.6426], ["Ti", 0.109, 0.954, 0.6196], ["O", 0.7426, 0.5492, 0.9549], ["Zn", 0.2099, 0.7653, 0.5141], ["Zn", 0.5019, 0.3182, 0.5786], ["Zn", 0.8152, 0.3483, 0.7283], ["O", 0.8645, 0.2475, 0.6167], ["O", 0.047, 0.2029, 0.9658], ["O", 0.4618, 0.9678, 0.4589], ["Zn", 0.4958, 0.0039, 0.848], ["Ti", 0.5811, 0.2371, 0.789], ["O", 0.1922, 0.7701, 0.7365], ["Zn", 0.9304, 0.7213, 0.5953], ["Zn", 0.4758, 0.2441, 0.7026], ["Ti", 0.0051, 0.5056, 0.767], ["O", 0.5479, 0.0697, 0.7931], ["O", 0.7274, 0.0656, 0.6509], ["O", 0.9859, 0.9961, 0.6554], ["O", 0.4354, 0.2913, 0.7628], ["O", 0.1988, 0.6582, 0.8822], ["O", 0.3991, 0.0216, 0.5477], ["O", 0.4671, 0.0627, 0.7044], ["O", 0.3614, 0.6864, 0.8069], ["Ti", 0.3211, 0.5939, 0.851], ["Zn", 0.2866, 0.0982, 0.5867], ["O", 0.6025, 0.1445, 0.5802], ["O", 0.964, 0.6387, 0.7324], ["Zn", 0.3949, 0.3319, 0.4836], ["O", 0.5316, 0.244, 0.9482], ["O", 0.7293, 0.04, 0.9595], ["O", 0.0902, 0.2904, 0.6357], ["O", 0.5961, 0.2889, 0.6597], ["Zn", 0.2794, 0.9564, 0.9], ["O", 0.3203, 0.0591, 0.8487], ["O", 0.2216, 0.2038, 0.8026], ["Ti", 0.6967, 0.2101, 0.6225], ["O", 0.9511, 0.8933, 0.7377], ["O", 0.8762, 0.3644, 0.9823], ["Zn", 0.994, 0.2245, 0.571], ["O", 0.2053, 0.5206, 0.9567], ["O", 0.9785, 0.495, 0.9095], ["Zn", 0.7908, 0.8678, 0.7671], ["O", 0.6839, 0.7863, 0.8937], ["O", 0.9466, 0.1962, 0.8907], ["O", 0.6161, 0.6196, 0.431], ["O", 0.8446, 0.9537, 0.8613], ["O", 0.854, 0.4317, 0.783], ["O", 0.6679, 0.3895, 0.5909], ["Zn", 0.833, 0.6109, 0.9105], ["O", 0.1177, 0.1118, 0.431], ["O", 0.3813, 0.5784, 0.7345], ["O", 0.3556, 0.2462, 0.6084], ["O", 0.733, 0.7907, 0.4668], ["O", 0.943, 0.0886, 0.7946], ["Zn", 0.3177, 0.0223, 0.4906], ["O", 0.3037, 0.292, 0.6938], ["Zn", 0.662, 0.4632, 0.6496], ["Ti", 0.5221, 0.7416, 0.9054], ["Ti", 0.0493, 0.7607, 0.7667], ["O", 0.205, 0.2447, 0.892], ["O", 0.3042, 0.7635, 0.4648], ["Ti", 0.2344, 0.0154, 0.7978], ["O", 0.5425, 0.5889, 0.6459], ["O", 0.4613, 0.604, 0.8812], ["O", 0.7713, 0.2956, 0.4625], ["Ti", 0.3032, 0.2572, 0.8475], ["Zn", 0.95, 0.4123, 0.6296], ["O", 0.441, 0.4714, 0.4569], ["Zn", 0.9746, 0.172, 0.659], ["Zn", 0.7292, 0.1072, 0.7093], ["O", 0.0882, 0.6182, 0.7973], ["O", 0.9604, 0.9551, 0.4616], ["O", 0.1283, 0.6281, 0.4357], ["O", 0.8225, 0.7526, 0.6429], ["Zn", 0.8997, 0.6273, 0.6766], ["O", 0.2613, 0.9919, 0.6384], ["O", 0.3705, 0.8786, 0.9872], ["O", 0.0934, 0.3917, 0.744], ["O", 0.6189, 0.1279, 0.432], ["Zn", 0.1763, 0.6374, 0.6135], ["Zn", 0.9195, 0.3112, 0.4905], ["Ti", 0.0975, 0.6022, 0.9242], ["O", 0.3729, 0.3788, 0.9866], ["O", 0.5185, 0.8881, 0.6182], ["Zn", 0.8825, 0.3456, 0.9179], ["Ti", 0.9928, 0.0581, 0.7453], ["Ti", 0.9938, 0.8748, 0.8572], ["O", 0.9775, 0.1614, 0.5151], ["O", 0.3993, 0.3853, 0.5384], ["Ti", 0.7358, 0.4216, 0.8284], ["O", 0.521, 0.7186, 0.9599], ["O", 0.6825, 0.9509, 0.7313], ["Ti", 0.4761, 0.7157, 0.6143], ["Ti", 0.3468, 0.7397, 0.7531], ["O", 0.7208, 0.3545, 0.8885], ["O", 0.0956, 0.7979, 0.6031], ["O", 0.9089, 0.7871, 0.8078], ["O", 0.3006, 0.1979, 0.4671], ["Zn", 0.58, 0.8658, 0.4825], ["Zn", 0.8523, 0.1324, 0.8434], ["Zn", 0.7886, 0.4768, 0.5612], ["O", 0.8763, 0.8709, 0.9881], ["O", 0.625, 0.0809, 0.8821], ["O", 0.6367, 0.8898, 0.5381], ["O", 0.8612, 0.6344, 0.5464], ["Zn", 0.4207, 0.4633, 0.7785], ["O", 0.921, 0.8977, 0.5466], ["O", 0.9029, 0.1794, 0.7141], ["O", 0.179, 0.6168, 0.5445], ["O", 0.3117, 0.4337, 0.8309], ["O", 0.8204, 0.4542, 0.6787], ["O", 0.0933, 0.983, 0.8884], ["O", 0.9951, 0.4663, 0.4715], ["O", 0.7291, 0.2448, 0.8209], ["Ti", 0.5443, 0.9837, 0.5712], ["O", 0.1051, 0.0761, 0.5789], ["Ti", 0.5146, 0.9649, 0.7443], ["Zn", 0.3919, 0.9124, 0.6667], ["Ti", 0.0135, 0.996, 0.5144], ["Zn", 0.3457, 0.5456, 0.5411], ["Zn", 0.8027, 0.7911, 0.5216], ["Zn", 0.8198, 0.9172, 0.6531], ["Zn", 0.7336, 0.9592, 0.9096], ["Ti", 0.0897, 0.142, 0.9153], ["O", 0.2274, 0.0353, 0.9508], ["O", 0.0421, 0.7132, 0.9619], ["O", 0.1606, 0.0732, 0.7452], ["O", 0.1219, 0.8917, 0.8099], ["O", 0.9424, 0.745, 0.8858], ["O", 0.2746, 0.4938, 0.6349], ["Ti", 0.594, 0.2387, 0.8958], ["O", 0.4573, 0.8184, 0.7168], ["Zn", 0.2192, 0.2646, 0.7458]]}, "definitions": "The barrier for holes is the channel's valence edge less the insulator's, and that for electrons is the insulator's conduction edge less the channel's. By our own rule, the glass's valence edge passes over one filled level for every 20 anions, which in oxides usually puts it 0.2 to 0.7 eV under the highest, and with nitrogen can put it further. Its conduction edge passes over up to as many empty levels that are spread over fewer than ten atoms.", "run_times": ["r²SCAN and HSE06 on the channel's crystal in our DFT code (8 atoms): 26 s on 16 vCPUs (Intel Xeon).", "melt, quench and vibrations of the glass with PET-MAD, 6 runs (120 atoms): 2,623 to 2,769 s each on 4 vCPUs (AMD EPYC).", "r²SCAN relaxation of the glass in our DFT code, 6 runs (120 atoms): 228 to 1,535 s each on 16 vCPUs (AMD EPYC, Intel Xeon).", "levels of the glass in our DFT code, once with HSE06 and twice with dielectric-dependent PBE0, 6 runs (120 atoms): 412 to 1,030 s each on 16 vCPUs (AMD EPYC, Intel Xeon).", "melt and quench of the insulator on the channel with PET-MAD, 10 runs (236 atoms): 575 to 1,699 s each on 16 vCPUs (AMD EPYC, Intel Xeon).", "r²SCAN relaxation of the stack in our DFT code, 10 runs (236 atoms): 108 to 435 s each on 16 vCPUs (AMD EPYC, Intel Xeon)."]}